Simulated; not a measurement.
{"formula": "MnCoAl12", "space_group": "Amm2", "property": "magnetic moments under pressure", "method": {"name": "r²SCAN, from cells of slightly less and more volume with the shape and atoms relaxed, at 0 K", "program": "dft", "known_error": "In our tests of r²SCAN on three strongly magnetic metals, the net moment's fall with pressure was within 12% of the measured one in two of them, but three times too small in YFe₂, and in 29 crystals whose d ln m/d ln V was 1 or more, another meta-GGA found no magnetic order in half, and typically differed by a factor of two in the rest."}, "notes": ["The remaining notes are on the crystal's structure and ground state.", "r²SCAN puts the magnetic metals Cr, Fe and Co too low in energy beside many of their compounds, so one that has been made can seem unstable, most of all where that element is among its competing phases.", "r²SCAN can give a metal moments that are too large, or that the real one lacks, and can choose the wrong order."], "structure": {"cell": {"a": 8.694, "b": 7.412, "c": 6.443}, "sites": [["Mn", "2a", 0, 0, 0], ["Co", "2b", 0.5, 0, 0.0728], ["Al", "4c", 0.1512, 0, 0.6813], ["Al", "4c", 0.3476, 0, 0.3867], ["Al", "4d", 0, 0.1811, 0.3291], ["Al", "4e", 0.5, 0.1824, 0.7432], ["Al", "8f", 0.252, 0.1772, 0.0322]], "relaxed_in": "r²SCAN", "starting_structure": "a guess, made by putting other elements into another crystal's structure, and relaxing or resizing it with learned potentials"}, "values": {"log_moment_slope_with_log_volume": 7.59, "hydrostatic_bulk_modulus_GPa": 106}, "ground_state": {"method": "r²SCAN", "program": "dft", "energy_above_hull_meV_per_atom": 27, "magnetic_order": "antiferromagnetic"}, "notes_on_the_results": {"notes": ["With 2% less and more volume (steps of 0.02 in ln V), and the shape and atoms relaxed, in the same magnetic order, the pressure changes by +2.24 and −2.02 GPa, which is a bulk modulus of 106 GPa. Each 1% of volume changes a by 0.37%, b by 0.31% and c by 0.31%.", "The integral of the spin density's size, which is 0.14 μB per atom, changes by −15.12% when squeezed and by +15.24% when stretched, so d ln m/d ln V is 7.59."]}, "run_times": {"this_property": ["r²SCAN relaxation in a fixed cell, 8 runs (28 atoms, 240 k-points, spin-polarised): from 72 s (2 steps) to 2.7 min (4 steps) on 16 vCPUs (AMD EPYC), summing to 14 min."]}}